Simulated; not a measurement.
{"material": "amorphous Ge₄₂S₃₃Se₂₅", "family": "selector and phase-change alloys", "design": {"base": "Ge", "second": "Se", "second_percent": 25, "third": "S", "third_percent": 33, "fourth": null, "fourth_percent": 0}, "nominal_atomic_percent": {"Ge": 42.0, "S": 33.0, "Se": 25.0}, "method": "One cell of this glass, which learned potentials quenched from the melt and DFT then relaxed. One cell's values scatter about the glass's. The melts were cooled under a load, which was chosen to bring six trial glasses near their measured densities. So fast a quench leaves more disorder than a real glass has, and the composition may really crystallise or unmix. VASP then calculated the cells in r²SCAN+rVV10 at one k-point, without spin. A cell counts as relaxed if no force is over 0.15 eV/Å. A learned potential proposes how the ions follow a strain or a field, and directions in which it slides are pinned. That can leave one cell's modulus a fifth too high. The moduli are Voigt's averages, an upper bound. Neighbours are counted within 0.4 Å of the sum of their covalent radii but not across four-membered rings, and their means are over the atoms. The mean bond length averages each kind of bond's median. The formation energy is from the elements' crystals and molecules, whose runs had their own cutoff and k-meshes, with no correction. The electrons' responses are plain r²SCAN's. The spectrum is of independent electrons on a finer mesh, with the empty bands raised by HSE06's shift. Tauc's line is fitted where α is 100,000 to 400,000 per cm. The index is at 1550 nm, from that spectrum alone. The index leaves out the defects' absorption, below the Tauc gap or under 0.25 eV in r²SCAN. A nearly gapless cell's index can be a fifth from the others'.", "check_against_measurements": {"summary": "Against measurements on chalcogenide films and glasses, this method's mean error, and its root-mean-square error in a change, were: density 3% low and 4% (32 cases, and 1 with no value); Young's modulus 14% low and 20% (32 cases); index 7% high and 11% (18 cases); dielectric constant κ 4% high and 24% (8 cases, and 2 with no value); Tauc gap 22% low and 29% (27 cases). Over amorphous materials of all sorts, they were 1% high and 2% for 50 bond lengths, and 1% high and 13% for 53 coordination numbers. Between like materials the Tauc gap did no better than predicting no change. There were too few cases to judge dielectric constant κ. No formation energy or thermal conductivity was compared.", "properties": {"density": {"bar": "met", "least_change_taken_as_resolved": "10%"}, "Young's modulus": {"bar": "missed, with an error in a change of 20%, against a bar of 13% and 44% for predicting no change", "least_change_taken_as_resolved": "22%"}, "refractive index": {"bar": "missed, with an error in a change of 11%, against a bar of 3.5% and 22% for predicting no change", "least_change_taken_as_resolved": "13%"}, "mean bond length": {"bar": "missed, with an error in a change of 2.7% among films, against a bar of 2% and 22% for predicting no change", "least_change_taken_as_resolved": "4%"}, "mean coordination number": {"bar": "missed, with an error in a change of 13% (15% among films), against a bar of 10% and 69% for predicting no change", "least_change_taken_as_resolved": "17%"}}, "failed": {"Tauc gap, between like materials": "an error in a change of 29%, against a bar of 9% and 24% for predicting no change"}}, "atoms_in_the_cell": {"Ge": 42, "S": 33, "Se": 25}, "density_g_per_cm3": 4.016, "youngs_modulus_gpa": 30.665, "mean_coordination": 2.74, "mean_bond_length_angstrom": 2.348, "formation_energy_ev_per_atom": -0.207, "static_dielectric_constant": 15.393, "refractive_index": 2.805, "tauc_gap_ev": 1.315, "bulk_modulus_gpa": 23.528, "shear_modulus_gpa": 11.953, "electronic_dielectric_constant": 8.025, "hse06_gap_between_levels_at_gamma_ev": 1.108, "failures": [], "structure_from_the_learned_potential": {"cubic_cell_side_angstrom": 13.591, "positions_angstrom": {"Ge": [[3.167, 7.504, 7.98], [0.003, 10.974, 2.341], [11.901, 9.37, 6.118], [3.111, 2.579, 3.357], [7.948, 0.37, 6.2], [8.861, 2.683, 9.652], [3.558, 10.563, 2.353], [10.661, 1.159, 2.08], [0.523, 5.903, 9.984], [7.385, 13.335, 9.458], [2.636, 4.386, 0.832], [5.612, 5.888, 5.6], [1.767, 13.325, 8.076], [7.855, 1.415, 12.835], [13.065, 3.269, 7.451], [9.994, 4.902, 12.387], [5.199, 12.691, 12.33], [2.615, 7.672, 3.408], [10.785, 11.232, 2.5], [12.64, 6.519, 3.994], [12.305, 11.472, 11.65], [5.352, 4.019, 9.166], [0.019, 6.325, 6.254], [2.307, 2.283, 5.785], [6.348, 11.307, 4.751], [4.197, 10.747, 7.412], [5.864, 11.288, 9.223], [11.326, 1.693, 11.934], [8.092, 10.438, 0.086], [1.362, 6.213, 13.134], [4.191, 4.847, 11.388], [6.614, 4.176, 0.416], [3.044, 12.945, 1.631], [8.596, 10.183, 7.414], [9.239, 4.605, 2.957], [5.734, 7.697, 1.326], [3.2, 2.947, 8.123], [10.702, 12.368, 4.744], [13.169, 0.035, 9.194], [10.674, 8.332, 11.984], [7.975, 3.82, 6.417], [13.583, 8.328, 13.249]], "S": [[3.368, 0.855, 9.099], [12.185, 11.657, 9.325], [0.615, 6.886, 2.44], [3.306, 3.194, 12.645], [7.922, 3.669, 11.737], [4.535, 12.151, 5.68], [12.031, 5.237, 7.5], [5.68, 10.131, 2.962], [7.489, 13.149, 4.16], [3.165, 13.291, 13.031], [12.745, 8.831, 11.123], [7.73, 9.68, 5.432], [4.382, 0.801, 2.718], [3.422, 8.615, 1.152], [5.487, 5.946, 12.968], [10.413, 8.97, 7.748], [6.042, 0.87, 11.199], [10.344, 12.842, 0.97], [2.626, 6.585, 11.249], [9.615, 0.356, 11.562], [11.016, 3.446, 10.539], [0.115, 8.431, 7.005], [0.304, 3.24, 5.392], [8.498, 4.657, 8.382], [5.835, 3.566, 5.823], [12.605, 11.431, 5.664], [1.7, 0.122, 5.878], [1.35, 2.931, 1.983], [9.29, 2.116, 5.85], [11.767, 0.705, 3.961], [4.658, 10.954, 11.086], [9.048, 9.85, 2.006], [4.187, 8.811, 6.339]], "Se": [[11.097, 8.322, 4.132], [0.798, 13.289, 2.258], [6.747, 8.717, 12.92], [11.613, 4.527, 3.152], [6.218, 0.91, 7.634], [8.563, 2.342, 2.468], [13.433, 0.701, 11.49], [2.322, 5.782, 6.342], [13.257, 4.947, 12.126], [8.319, 5.896, 1.203], [7.303, 9.377, 9.18], [8.522, 5.69, 5.027], [11.455, 7.809, 0.58], [6.846, 12.461, 0.472], [1.054, 3.4, 9.261], [2.006, 11.004, 8.294], [5.401, 6.28, 8.133], [9.676, 10.529, 11.808], [11.711, 1.35, 7.841], [4.302, 4.584, 2.606], [9.478, 6.776, 10.787], [1.823, 10.098, 3.96], [9.391, 12.489, 7.48], [11.789, 2.587, 0.516], [0.868, 10.481, 0.125]]}}, "structure_relaxed_by_dft": {"cubic_cell_side_angstrom": 13.599, "positions_angstrom": {"Ge": [[3.253, 7.425, 7.937], [0.004, 10.83, 2.482], [11.89, 9.373, 6.138], [3.099, 2.519, 3.299], [7.946, 0.378, 6.196], [8.934, 2.622, 9.677], [3.604, 10.569, 2.391], [10.621, 1.15, 2.102], [0.55, 5.893, 9.963], [7.383, 13.463, 9.494], [2.651, 4.374, 0.747], [5.786, 5.904, 5.437], [1.768, 13.329, 8.108], [7.84, 1.46, 12.848], [13.092, 3.289, 7.435], [9.988, 4.858, 12.409], [5.126, 12.717, 12.354], [2.713, 7.643, 3.41], [10.674, 11.24, 2.477], [12.639, 6.548, 3.999], [12.285, 11.498, 11.709], [5.504, 4.007, 9.123], [0.03, 6.34, 6.229], [2.297, 2.25, 5.73], [6.386, 11.311, 4.75], [4.188, 10.782, 7.446], [5.839, 11.407, 9.216], [11.361, 1.694, 11.982], [8.0, 10.407, 0.038], [1.379, 6.258, 13.137], [4.228, 4.881, 11.343], [6.573, 4.15, 0.454], [3.014, 12.921, 1.698], [8.616, 10.217, 7.441], [9.217, 4.634, 2.99], [5.7, 7.711, 1.353], [3.296, 2.922, 8.028], [10.647, 12.351, 4.749], [13.205, 0.081, 9.255], [10.665, 8.326, 12.024], [7.987, 3.752, 6.397], [0.001, 8.373, 13.253]], "S": [[3.403, 0.86, 9.082], [12.213, 11.704, 9.372], [0.619, 6.924, 2.467], [3.294, 3.198, 12.537], [7.89, 3.662, 11.687], [4.589, 12.172, 5.696], [12.052, 5.265, 7.489], [5.726, 10.094, 2.984], [7.472, 13.188, 4.144], [3.093, 13.286, 13.099], [12.724, 8.862, 11.144], [7.835, 9.722, 5.413], [4.418, 0.77, 2.722], [3.431, 8.667, 1.118], [5.351, 5.921, 13.096], [10.425, 8.979, 7.793], [5.977, 0.921, 11.254], [10.108, 12.894, 1.008], [2.616, 6.62, 11.208], [9.636, 0.386, 11.555], [11.041, 3.467, 10.585], [0.133, 8.447, 6.979], [0.279, 3.221, 5.359], [8.431, 4.59, 8.387], [5.903, 3.551, 5.623], [12.573, 11.431, 5.665], [1.674, 0.09, 5.898], [1.365, 2.905, 1.901], [9.363, 2.089, 5.871], [11.766, 0.668, 3.939], [4.579, 11.032, 11.046], [8.967, 9.818, 1.955], [4.277, 8.831, 6.396]], "Se": [[11.06, 8.321, 4.163], [0.792, 13.191, 2.408], [6.701, 8.661, 12.89], [11.584, 4.551, 3.203], [6.215, 1.024, 7.6], [8.549, 2.383, 2.516], [13.495, 0.741, 11.56], [2.333, 5.798, 6.204], [13.296, 4.937, 12.113], [8.237, 5.896, 1.257], [7.27, 9.461, 9.178], [8.566, 5.719, 5.115], [11.487, 7.808, 0.601], [6.766, 12.439, 0.474], [1.135, 3.381, 9.184], [1.968, 10.992, 8.302], [5.504, 6.243, 8.023], [9.647, 10.517, 11.827], [11.733, 1.395, 7.908], [4.325, 4.49, 2.531], [9.513, 6.742, 10.804], [1.959, 10.044, 4.047], [9.369, 12.518, 7.528], [11.789, 2.577, 0.565], [0.855, 10.498, 0.151]]}}, "run_times": ["melt and quench on a learned NEP in LAMMPS, and an anneal on PET-MAD-S 1.6, 6 runs (100 atoms): 1,003 to 1,053 s each on 4 vCPUs (AMD EPYC).", "r²SCAN+rVV10 relaxation in VASP, 6 runs (100 atoms): 358 to 1,402 s each on 16 vCPUs (AMD EPYC, Intel Xeon).", "r²SCAN response to a field in VASP, 4 runs (100 atoms): 1,634 to 1,824 s each on 16 vCPUs (AMD EPYC, Intel Xeon).", "r²SCAN+rVV10 force constants in VASP, 4 runs (100 atoms): 548 to 785 s each on 16 vCPUs (AMD EPYC, Intel Xeon).", "r²SCAN+rVV10 elastic constants in VASP, 6 runs (100 atoms): 738 to 1,581 s each on 16 vCPUs (AMD EPYC, Intel Xeon).", "HSE06 levels in VASP, 4 runs (100 atoms): 143 to 190 s each on 16 vCPUs (AMD EPYC, Intel Xeon).", "r²SCAN optical spectrum in VASP, 4 runs (100 atoms): 262 to 578 s each on 16 vCPUs (AMD EPYC, Intel Xeon)."]}